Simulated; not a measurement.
{"series": "Na in place of Zn at the dislocations of ZnSe", "what_changes": "the dislocation", "about": "These values are gathered from the members' own records, and the series may have further members that aren't given here. A pair of members is compared in the methods that have both. The methods disagree on it if two put it in opposite orders, each by more than any stated margin, and it's otherwise too close to tell if one is within that margin. Signs are counted likewise. A percentage is null where the mean size is within the margin. Agreement between methods doesn't show that they're right.", "quantities": [{"quantity": "the binding energy at the best place found, with the Fermi level at mid-gap unless a note says otherwise, in eV (positive for attraction)", "methods_and_checks": ["Plane-wave PAW DFT, on periodic arrays of dislocations 1 to 4 nm apart. r²SCAN relaxed the structures, and the other methods are single points. This kind of calculation missed its small check against measurements. In Si, r²SCAN binds neutral O 44% and neutral B 90% more strongly than measured, and neutral Au 53% more weakly, though measurements average over sites. A weaker check of sites, mostly against images of nitride alloys, passed with 9 of 10: in eight cases in GaN, AlN and diamond (four from one experiment) r²SCAN puts the solute on the observed side of the core, as its size alone would, and in GaN it picks the dislocation that gathers more Al, but not the one that gathers more Mg. Binding energies in other hosts, and the charge levels, are unchecked."], "members": [{"member": "30° Shockley partial (Se core)", "note": "Its charge is +1 at the core and −1 in the perfect crystal. Its record lists doubts."}, {"member": "30° Shockley partial (Zn core)", "note": "Its charge is −1 at the core and −1 in the perfect crystal. Its record lists doubts."}, {"member": "perfect screw dislocation (glide set)", "note": "Its charge is −1 at the core and −1 in the perfect crystal. Its record lists doubts.", "r²SCAN": 0.9, "dielectric-dependent r²SCAN hybrid": 0.9}]}]}